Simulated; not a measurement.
{"material": "NbCr₂ on ZnO(10-10)", "family": "contacts to zinc oxide and gallium oxide", "design": {"semiconductor": "ZnO", "face": "(10-10)", "contact": "NbCr2"}, "name": "NbCr₂ on ZnO(10-10)", "semiconductor": "ZnO", "semiconductor_face": "(10-10)", "contact": "NbCr2", "contact_structure": "relaxed from COD 1524739", "contact_space_group": "Fd-3m", "spin": "none, so any magnetic order is left out", "terminating_element": null, "segregated_element": null, "method": "Periodic cells of alternating semiconductor and contact, each with two interfaces and its own orientation of the contact, which takes the strain. The learned potential PET-MAD chose each cell's endings and arrangement. Our DFT code then relaxed all but the semiconductor's middle in r²SCAN (PAW, 480 eV). A barrier joins r²SCAN's Fermi level to the bulk's HSE06 band edges through the electrostatic potential in that middle, with spin–orbit coupling in the valence edge. It and the interface energy are means of the cell's two interfaces. The interface energy is against the bulk semiconductor and the strained contact, whose strain energy is the learned potential's, at the chemical potentials given, which are in the middle of any range that is left free, and against the pure element for any added atoms. That with no reservoir has each cell at the potentials that favour it least, of those that the two crystals allow. A relaxation has settled once its forces are under 0.12 eV/Å and the next step promises under 0.03 eV, or once they are under 0.35 eV/Å and two steps have gained under 0.03 eV.", "check_against_measurements": {"summary": "This method failed its comparison with measurements on such contacts. Against published electron barriers of 28 contacts on ZnO and β-Ga₂O₃, it was 0.57 eV off (root mean square), and 0.28 eV too low on average. The difference between two contacts was 0.75 eV off, which is worse than the 0.25 eV of predicting none, as it makes barriers vary with the metal far more than measured ones do. Compounds and interface energies are unchecked. That comparison came before the search was made to favour stoichiometric faces, and a rerun of most of its cases was still worse than predicting none. The calculated gaps of ZnO and β-Ga₂O₃ are only 2.50 and 4.19 eV, against a measured 3.35 (as quoted in Allen's thesis, University of Canterbury, 2008) and 4.88 (as quoted by Mock et al., Physical Review B 96, 245205, 2017), so hole barriers are probably too low. So these values are this method's, and aren't known to be a real contact's.", "properties": {}}, "notes": ["every interface is clean and at 0 K; the search lets the outer 3 to 4 Å of each crystal mix, which for a reactive metal can take up most or all of the contact, as that may be only 11 Å thick", "the search is short and can miss the lowest arrangement, and the barriers have no image lowering or band bending", "the k-mesh is shifted to leave out the zone's centre, so states at a band's very edge aren't sampled; a negative barrier means that the Fermi level lies in the band, and its size is rough", "VASP supplied the band edges' small steps from the k-mesh to the true extrema, and the spin–orbit shift", "in choosing the cells, any more or less O than a stoichiometric face has was priced at whichever end of the semiconductor's range of chemical potentials favours it least"], "caution": "Some of these results are doubtful; see the notes after them.", "electron_barrier_eV": -0.13, "hole_barrier_eV": 2.63, "hse06_band_gap_eV": 2.5, "interface_energy_J_per_m2": -0.07, "interface_energy_with_no_reservoir_J_per_m2": 0.79, "values_are": "means over the cells", "cells_without_a_result": 0, "barrier_standard_error_eV": 0.19, "barrier_standard_error_is": "from the difference between a cell's two interfaces", "chemical_potentials_against_the_elements_eV": {"Zn": -1.64, "O": -1.64, "Nb": -0.04, "Cr": -0.02}, "cells": [{"contact_face": "(100)", "contact_strains_percent": [6.9, -0.6], "area_angstrom2": 50.8, "formula": "Cr28Nb16O56Zn54", "electron_barrier_eV": -0.12, "hole_barrier_eV": 2.62, "interface_energy_J_per_m2": 0.42, "k_mesh": [6, 4, 1], "largest_force_eV_per_angstrom": 0.072, "relaxation_settled": true, "thickest_mixed_layer_angstrom": 0.0, "contact_atoms": 44, "contact_atoms_over_3.6_angstrom_from_the_semiconductors": 22, "structure_from_the_learned_potential": {"lattice_angstrom": [[0.0, 5.226, 0.0], [-9.716, 0.0, 0.0], [2.435, -2.596, 37.944]], "species": ["Cr", "Cr", "Cr", "Cr", "Nb", "Nb", "Cr", "Cr", "Cr", "Cr", "Nb", "Nb", "O", "O", "O", "Zn", "Zn", "Zn", "O", "Zn", "O", "Zn", "O", "O", "Zn", "O", "Zn", "O", "Zn", "O", "Zn", "Zn", "O", "O", "Zn", "O", "Zn", "O", "O", "O", "Zn", "Zn", "Zn", "Zn", "O", "Zn", "O", "Zn", "O", "Zn", "O", "Zn", "O", "Zn", "O", "Zn", "O", "Zn", "O", "Zn", "O", "Zn", "O", "Zn", "O", "Zn", "O", "Zn", "O", "Zn", "O", "Zn", "O", "Zn", "O", "Zn", "O", "Zn", "O", "Zn", "O", "Zn", "O", "Zn", "O", "Zn", "O", "Zn", "O", "Zn", "O", "Zn", "Zn", "Zn", "O", "O", "O", "Zn", "O", "Zn", "O", "O", "Zn", "Zn", "O", "Zn", "O", "Zn", "O", "Zn", "O", "O", "Zn", "O", "Zn", "O", "Zn", "Zn", "Zn", "O", "O", "O", "Nb", "Nb", "Cr", "Cr", "Cr", "Cr", "Nb", "Nb", "Cr", "Cr", "Cr", "Cr", "Nb", "Nb", "Cr", "Cr", "Cr", "Cr", "Nb", "Nb", "Cr", "Cr", "Cr", "Cr", "Nb", "Nb", "Cr", "Cr", "Cr", "Cr", "Nb", "Nb"], "cartesian_positions_angstrom": [[-0.077, 0.165, -15.665], [-7.356, 0.208, -15.638], [-5.001, 0.17, -15.58], [-2.548, 0.098, -15.563], [-1.345, 2.602, -14.848], [-6.214, 2.822, -14.626], [-8.53, 4.077, -14.023], [-8.815, 1.527, -13.93], [-3.732, 1.364, -13.887], [-3.645, 4.105, -13.809], [-1.185, 5.066, -13.188], [-6.291, 0.213, -13.16], [-0.262, 3.184, -13.077], [-8.289, 0.187, -12.489], [-4.384, 0.15, -12.42], [-7.377, 2.759, -12.124], [-4.915, 2.757, -12.113], [-2.248, 2.653, -12.013], [-1.526, 0.88, -11.672], [-8.146, 5.14, -10.36], [-8.073, 3.156, -10.356], [-4.782, 5.164, -10.278], [-4.86, 3.191, -10.213], [-1.68, 3.244, -10.199], [-1.624, 5.173, -9.968], [-6.479, 0.556, -9.491], [-0.003, 2.553, -9.416], [-9.624, 0.583, -9.302], [-6.499, 2.534, -9.305], [-3.295, 0.608, -9.244], [-3.261, 2.573, -9.219], [-6.484, 5.199, -7.522], [-9.71, 3.199, -7.536], [-6.488, 3.218, -7.496], [-9.683, 5.175, -7.412], [-3.246, 3.224, -7.401], [-3.259, 5.194, -7.349], [-4.908, 0.617, -6.543], [-8.063, 0.611, -6.55], [-1.598, 0.607, -6.538], [-8.111, 2.59, -6.537], [-1.586, 2.59, -6.526], [-4.89, 2.594, -6.503], [-4.865, 0.004, -4.647], [-4.861, 3.253, -4.67], [-1.617, -0.003, -4.641], [-1.615, 3.245, -4.683], [-8.092, 0.001, -4.655], [-8.099, 3.245, -4.694], [-6.478, 2.62, -3.74], [-6.478, 0.64, -3.74], [-3.239, 2.62, -3.74], [-3.239, 0.64, -3.74], [0.0, 2.62, -3.74], [0.0, 0.64, -3.74], [-3.239, 0.008, -1.87], [-3.239, 3.253, -1.87], [0.0, 0.008, -1.87], [0.0, 3.253, -1.87], [-6.478, 0.008, -1.87], [-6.478, 3.253, -1.87], [-4.858, 2.62, -0.935], [-4.858, 0.64, -0.935], [-1.619, 2.62, -0.935], [-1.619, 0.64, -0.935], [-8.097, 2.62, -0.935], [-8.097, 0.64, -0.935], [-1.619, 0.008, 0.935], [-1.619, 3.253, 0.935], [-8.097, 0.008, 0.935], [-8.097, 3.253, 0.935], [-4.858, 0.008, 0.935], [-4.858, 3.253, 0.935], [-3.239, 2.62, 1.87], [-3.239, 0.64, 1.87], [0.0, 2.62, 1.87], [0.0, 0.64, 1.87], [-6.478, 2.62, 1.87], [-6.478, 0.64, 1.87], [0.0, 0.008, 3.74], [0.0, 3.253, 3.74], [-6.478, 0.008, 3.74], [-6.478, 3.253, 3.74], [-3.239, 0.008, 3.74], [-3.239, 3.253, 3.74], [-1.617, 2.612, 4.642], [-1.615, 0.634, 4.681], [-8.092, 2.616, 4.656], [-8.1, 0.634, 4.693], [-4.865, 2.62, 4.649], [-4.861, 0.642, 4.669], [-4.89, 5.213, 6.504], [-1.586, 5.209, 6.526], [-8.11, 5.209, 6.537], [-1.596, 3.227, 6.537], [-8.06, 3.23, 6.549], [-4.906, 3.237, 6.543], [-3.256, 2.592, 7.352], [-3.245, 0.621, 7.4], [-9.681, 2.571, 7.412], [-6.488, 0.613, 7.496], [-9.71, 0.594, 7.535], [-6.482, 2.595, 7.525], [-3.258, 5.202, 9.22], [-3.291, 3.235, 9.244], [-6.497, 5.161, 9.307], [-9.62, 3.211, 9.298], [-9.718, 5.181, 9.414], [-6.476, 3.182, 9.49], [-1.619, 2.578, 9.97], [-1.678, 0.648, 10.2], [-4.858, 0.595, 10.211], [-4.779, 2.569, 10.28], [-8.072, 0.561, 10.354], [-8.143, 2.545, 10.361], [-1.508, 3.513, 11.672], [-2.241, 0.057, 12.015], [-4.909, 0.164, 12.112], [-7.377, 0.169, 12.125], [-4.38, 2.779, 12.419], [-8.288, 2.824, 12.49], [-0.257, 0.592, 13.082], [-6.286, 2.848, 13.161], [-1.177, 2.475, 13.191], [-3.636, 1.513, 13.81], [-3.727, 3.989, 13.889], [-8.806, 4.16, 13.936], [-8.524, 1.489, 14.026], [-6.208, 0.228, 14.63], [-1.337, 5.233, 14.85], [-2.532, 2.73, 15.573], [-4.989, 2.804, 15.578], [-7.352, 2.842, 15.644], [-0.071, 2.793, 15.673], [-8.59, 0.196, 16.506], [-3.78, 0.177, 16.409], [-6.182, 4.121, 17.253], [-1.336, 4.06, 17.331], [-6.155, 1.486, 17.261], [-1.32, 1.446, 17.293], [-8.592, 2.798, 18.148], [-3.753, 2.787, 18.09], [-4.948, 0.185, 18.951], [-0.115, 0.165, 19.005], [-7.376, 0.184, 18.972], [-2.546, 0.167, 18.973], [-6.152, 2.801, 19.813], [-1.339, 2.782, 19.844], [-3.728, 1.481, 20.673], [-8.609, 1.452, 20.669], [-3.756, 4.118, 20.682], [-8.623, 4.063, 20.631], [-6.156, 0.201, 21.448], [-1.36, 0.172, 21.534]]}, "structure_relaxed_in_r2scan": {"lattice_angstrom": [[0.0, 5.226, 0.0], [-9.716, 0.0, 0.0], [2.44, -2.596, 37.893]], "species": ["Cr", "Cr", "Cr", "Cr", "Nb", "Nb", "Cr", "Cr", "Cr", "Cr", "Nb", "Nb", "O", "O", "O", "Zn", "Zn", "Zn", "O", "Zn", "O", "Zn", "O", "O", "Zn", "O", "Zn", "O", "Zn", "O", "Zn", "Zn", "O", "O", "Zn", "O", "Zn", "O", "O", "O", "Zn", "Zn", "Zn", "Zn", "O", "Zn", "O", "Zn", "O", "Zn", "O", "Zn", "O", "Zn", "O", "Zn", "O", "Zn", "O", "Zn", "O", "Zn", "O", "Zn", "O", "Zn", "O", "Zn", "O", "Zn", "O", "Zn", "O", "Zn", "O", "Zn", "O", "Zn", "O", "Zn", "O", "Zn", "O", "Zn", "O", "Zn", "O", "Zn", "O", "Zn", "O", "Zn", "Zn", "Zn", "O", "O", "O", "Zn", "O", "Zn", "O", "O", "Zn", "Zn", "O", "Zn", "O", "Zn", "O", "Zn", "O", "O", "Zn", "O", "Zn", "O", "Zn", "Zn", "Zn", "O", "O", "O", "Nb", "Nb", "Cr", "Cr", "Cr", "Cr", "Nb", "Nb", "Cr", "Cr", "Cr", "Cr", "Nb", "Nb", "Cr", "Cr", "Cr", "Cr", "Nb", "Nb", "Cr", "Cr", "Cr", "Cr", "Nb", "Nb", "Cr", "Cr", "Cr", "Cr", "Nb", "Nb"], "cartesian_positions_angstrom": [[-0.071, 0.191, -15.696], [-7.38, 0.181, -15.638], [-5.014, 0.171, -15.586], [-2.541, 0.101, -15.54], [-1.324, 2.628, -14.868], [-6.238, 2.815, -14.648], [-8.463, 4.082, -13.998], [-8.794, 1.519, -13.977], [-3.714, 1.307, -13.901], [-3.639, 4.148, -13.824], [-1.096, 5.092, -13.19], [-6.274, 0.209, -13.159], [-0.24, 3.22, -13.117], [-8.303, 0.235, -12.479], [-4.386, 0.143, -12.389], [-7.375, 2.701, -12.113], [-4.908, 2.751, -12.132], [-2.279, 2.663, -12.048], [-1.492, 0.908, -11.675], [-8.139, 5.173, -10.38], [-8.078, 3.188, -10.366], [-4.793, 5.195, -10.294], [-4.856, 3.226, -10.217], [-1.687, 3.274, -10.224], [-1.628, 5.199, -9.991], [-6.484, 0.578, -9.468], [-0.014, 2.575, -9.445], [-9.622, 0.606, -9.303], [-6.494, 2.563, -9.327], [-3.3, 0.636, -9.248], [-3.261, 2.606, -9.239], [-6.486, 5.21, -7.538], [-9.712, 3.211, -7.539], [-6.49, 3.228, -7.493], [-9.679, 5.187, -7.437], [-3.246, 3.24, -7.398], [-3.262, 5.21, -7.375], [-4.908, 0.626, -6.537], [-8.066, 0.619, -6.543], [-1.598, 0.618, -6.541], [-8.113, 2.598, -6.552], [-1.587, 2.601, -6.538], [-4.891, 2.603, -6.515], [-4.866, 0.004, -4.66], [-4.862, 3.252, -4.663], [-1.616, -0.0, -4.659], [-1.615, 3.246, -4.676], [-8.091, 0.001, -4.667], [-8.099, 3.244, -4.688], [-6.478, 2.62, -3.74], [-6.478, 0.64, -3.74], [-3.239, 2.62, -3.74], [-3.239, 0.64, -3.74], [0.0, 2.62, -3.74], [0.0, 0.64, -3.74], [-3.239, 0.008, -1.87], [-3.239, 3.253, -1.87], [0.0, 0.008, -1.87], [0.0, 3.253, -1.87], [-6.478, 0.008, -1.87], [-6.478, 3.253, -1.87], [-4.858, 2.62, -0.935], [-4.858, 0.64, -0.935], [-1.619, 2.62, -0.935], [-1.619, 0.64, -0.935], [-8.097, 2.62, -0.935], [-8.097, 0.64, -0.935], [-1.619, 0.008, 0.935], [-1.619, 3.253, 0.935], [-8.097, 0.008, 0.935], [-8.097, 3.253, 0.935], [-4.858, 0.008, 0.935], [-4.858, 3.253, 0.935], [-3.239, 2.62, 1.87], [-3.239, 0.64, 1.87], [0.0, 2.62, 1.87], [0.0, 0.64, 1.87], [-6.478, 2.62, 1.87], [-6.478, 0.64, 1.87], [0.0, 0.008, 3.74], [0.0, 3.253, 3.74], [-6.478, 0.008, 3.74], [-6.478, 3.253, 3.74], [-3.239, 0.008, 3.74], [-3.239, 3.253, 3.74], [-1.616, 2.614, 4.659], [-1.615, 0.635, 4.676], [-8.091, 2.615, 4.667], [-8.099, 0.632, 4.688], [-4.866, 2.618, 4.661], [-4.862, 0.641, 4.663], [-4.89, 5.221, 6.516], [-1.585, 5.219, 6.539], [-8.112, 5.215, 6.552], [-1.596, 3.236, 6.541], [-8.065, 3.236, 6.542], [-4.907, 3.243, 6.538], [-3.26, 2.604, 7.376], [-3.245, 0.633, 7.397], [-9.678, 2.581, 7.438], [-6.49, 0.621, 7.494], [-9.711, 0.605, 7.538], [-6.486, 2.603, 7.54], [-3.258, 5.229, 9.24], [-3.296, 3.258, 9.248], [-6.494, 5.185, 9.331], [-9.619, 3.228, 9.303], [-9.727, 5.197, 9.446], [-6.484, 3.2, 9.471], [-1.625, 2.599, 9.996], [-1.684, 0.673, 10.222], [-4.855, 0.622, 10.215], [-4.79, 2.591, 10.291], [-8.077, 0.586, 10.372], [-8.139, 2.571, 10.385], [-1.479, 3.536, 11.678], [-2.273, 0.063, 12.048], [-4.904, 0.154, 12.133], [-7.372, 0.11, 12.122], [-4.385, 2.769, 12.383], [-8.299, 2.865, 12.487], [-0.229, 0.62, 13.126], [-6.268, 2.838, 13.157], [-1.089, 2.491, 13.195], [-3.627, 1.553, 13.816], [-3.706, 3.928, 13.897], [-8.785, 4.149, 13.993], [-8.459, 1.491, 14.014], [-6.234, 0.218, 14.654], [-1.314, 5.25, 14.873], [-2.52, 2.733, 15.554], [-5.0, 2.813, 15.571], [-7.378, 2.805, 15.641], [-0.074, 2.812, 15.71], [-8.601, 0.19, 16.535], [-3.797, 0.193, 16.368], [-6.214, 4.124, 17.242], [-1.352, 4.064, 17.318], [-6.161, 1.478, 17.24], [-1.324, 1.437, 17.283], [-8.594, 2.785, 18.18], [-3.769, 2.794, 18.053], [-4.958, 0.191, 18.906], [-0.128, 0.154, 19.006], [-7.385, 0.176, 18.962], [-2.553, 0.171, 18.925], [-6.139, 2.806, 19.752], [-1.357, 2.774, 19.809], [-3.729, 1.474, 20.627], [-8.612, 1.441, 20.639], [-3.772, 4.126, 20.623], [-8.645, 4.066, 20.611], [-6.149, 0.208, 21.383], [-1.39, 0.177, 21.51]]}}, {"contact_face": "(110)", "contact_strains_percent": [6.9, -6.3], "area_angstrom2": 33.8, "formula": "Cr22Nb15O31Zn28", "electron_barrier_eV": -0.15, "hole_barrier_eV": 2.65, "interface_energy_J_per_m2": -0.57, "rough_electron_barriers_at_the_semiconductors_upper_and_lower_faces_from_the_field_in_its_middle_eV": [0.23, -0.53], "k_mesh": [6, 4, 1], "largest_force_eV_per_angstrom": 0.104, "relaxation_settled": true, "thickest_mixed_layer_angstrom": 1.4, "contact_atoms": 37, "contact_atoms_over_3.6_angstrom_from_the_semiconductors": 21, "structure_from_the_learned_potential": {"lattice_angstrom": [[0.0, 5.226, 0.0], [-6.478, 0.0, 0.0], [1.552, -2.147, 36.1]], "species": ["Nb", "Nb", "Cr", "Cr", "Cr", "Cr", "Cr", "Nb", "Nb", "Cr", "O", "Nb", "O", "O", "Zn", "Zn", "O", "O", "Zn", "Zn", "Zn", "O", "O", "Zn", "Zn", "O", "Zn", "O", "Zn", "O", "Zn", "O", "Zn", "O", "Zn", "O", "Zn", "O", "Zn", "O", "Zn", "O", "Zn", "O", "Zn", "O", "Zn", "O", "Zn", "O", "Zn", "O", "Zn", "O", "Zn", "O", "O", "Zn", "Zn", "O", "Zn", "O", "O", "Zn", "Zn", "O", "Zn", "O", "Nb", "Nb", "O", "O", "Nb", "Cr", "Cr", "Nb", "Cr", "Cr", "Nb", "Nb", "Cr", "Cr", "Cr", "Cr", "Nb", "Cr", "Cr", "Nb", "Cr", "Cr", "Nb", "Cr", "Cr", "Nb", "Cr", "Cr"], "cartesian_positions_angstrom": [[-6.202, 2.268, -13.925], [-4.58, 4.888, -13.918], [-2.156, 0.954, -13.864], [-2.157, 3.573, -13.862], [-3.772, 2.263, -12.682], [-0.504, 4.882, -12.667], [-5.347, 3.477, -11.496], [-3.015, 4.896, -11.433], [-1.354, 2.227, -11.43], [-5.336, 1.093, -11.43], [-4.845, 4.836, -10.214], [-0.482, 4.875, -9.983], [-2.051, 3.601, -9.999], [-2.155, 0.92, -9.916], [-3.602, 2.403, -9.461], [-6.088, 2.114, -9.105], [-3.303, 3.152, -7.582], [-0.01, 3.31, -7.546], [-6.406, 0.136, -7.447], [-3.203, 5.063, -7.309], [-1.634, 2.609, -6.61], [-1.626, 0.622, -6.524], [-4.778, 0.618, -6.488], [-4.88, 2.61, -6.522], [-4.857, -0.009, -4.602], [-4.861, 3.244, -4.687], [-1.62, -0.011, -4.629], [-1.625, 3.233, -4.734], [0.0, 2.62, -3.74], [0.0, 0.64, -3.74], [-3.239, 2.62, -3.74], [-3.239, 0.64, -3.74], [-3.239, 0.008, -1.87], [-3.239, 3.253, -1.87], [0.0, 0.008, -1.87], [0.0, 3.253, -1.87], [-4.858, 2.62, -0.935], [-4.858, 0.64, -0.935], [-1.619, 2.62, -0.935], [-1.619, 0.64, -0.935], [-1.619, 0.008, 0.935], [-1.619, 3.253, 0.935], [-4.858, 0.008, 0.935], [-4.858, 3.253, 0.935], [-3.239, 2.62, 1.87], [-3.239, 0.64, 1.87], [0.0, 2.62, 1.87], [0.0, 0.64, 1.87], [0.0, 0.008, 3.74], [0.0, 3.253, 3.74], [-3.239, 0.008, 3.74], [-3.239, 3.253, 3.74], [-1.628, 2.605, 4.622], [-1.615, 0.629, 4.689], [-4.845, 2.618, 4.653], [-4.87, 0.632, 4.708], [-1.619, 3.25, 6.475], [-1.604, 5.23, 6.549], [-4.912, 5.238, 6.577], [-4.808, 3.255, 6.538], [-6.462, 2.528, 7.232], [-3.259, 0.73, 7.44], [-0.032, 0.593, 7.634], [-3.182, 2.7, 7.614], [-3.173, 4.806, 8.974], [-0.15, 3.14, 9.113], [-0.292, 0.333, 9.673], [-4.8, 4.83, 10.129], [-1.722, 2.93, 10.282], [-5.31, 2.936, 10.596], [-3.596, 1.888, 10.852], [-2.552, 4.426, 11.72], [-4.572, 0.197, 12.128], [-0.555, 1.539, 12.217], [-0.636, 4.223, 12.258], [-3.099, 2.671, 12.727], [-5.573, 2.779, 13.487], [-2.253, 0.112, 13.541], [-6.282, 0.138, 14.691], [-1.354, 2.718, 14.853], [-3.915, 4.057, 14.876], [-3.89, 1.408, 14.883], [-5.464, 2.736, 16.05], [-2.2, 0.111, 16.054], [-4.659, 0.124, 17.258], [-0.589, 4.041, 17.271], [-0.591, 1.419, 17.277], [-3.027, 2.731, 17.285], [-2.219, 0.118, 18.505], [-5.463, 2.734, 18.531], [-1.412, 2.733, 19.742], [-3.842, 1.425, 19.73], [-3.844, 4.037, 19.73], [-6.271, 0.121, 19.739], [-5.468, 2.73, 20.982], [-2.218, 0.121, 20.956]]}, "structure_relaxed_in_r2scan": {"lattice_angstrom": [[0.0, 5.226, 0.0], [-6.478, 0.0, 0.0], [1.532, -2.064, 36.091]], "species": ["Nb", "Nb", "Cr", "Cr", "Cr", "Cr", "Cr", "Nb", "Nb", "Cr", "O", "Nb", "O", "O", "Zn", "Zn", "O", "O", "Zn", "Zn", "Zn", "O", "O", "Zn", "Zn", "O", "Zn", "O", "Zn", "O", "Zn", "O", "Zn", "O", "Zn", "O", "Zn", "O", "Zn", "O", "Zn", "O", "Zn", "O", "Zn", "O", "Zn", "O", "Zn", "O", "Zn", "O", "Zn", "O", "Zn", "O", "O", "Zn", "Zn", "O", "Zn", "O", "O", "Zn", "Zn", "O", "Zn", "O", "Nb", "Nb", "O", "O", "Nb", "Cr", "Cr", "Nb", "Cr", "Cr", "Nb", "Nb", "Cr", "Cr", "Cr", "Cr", "Nb", "Cr", "Cr", "Nb", "Cr", "Cr", "Nb", "Cr", "Cr", "Nb", "Cr", "Cr"], "cartesian_positions_angstrom": [[-6.206, 2.208, -13.861], [-4.555, 4.826, -13.857], [-2.138, 0.894, -13.815], [-2.135, 3.508, -13.795], [-3.766, 2.211, -12.643], [-0.517, 4.81, -12.631], [-5.348, 3.388, -11.432], [-3.011, 4.86, -11.361], [-1.365, 2.132, -11.348], [-5.35, 0.992, -11.399], [-4.867, 4.768, -10.166], [-0.473, 4.794, -9.897], [-2.064, 3.524, -9.968], [-2.235, 0.804, -9.749], [-3.639, 2.38, -9.485], [-6.094, 2.088, -9.118], [-3.309, 3.23, -7.574], [-0.025, 3.402, -7.601], [-6.382, 0.234, -7.423], [-3.173, 5.159, -7.423], [-1.64, 2.666, -6.649], [-1.625, 0.677, -6.512], [-4.73, 0.679, -6.478], [-4.892, 2.681, -6.56], [-4.852, 0.006, -4.632], [-4.868, 3.256, -4.686], [-1.622, 0.002, -4.658], [-1.622, 3.245, -4.728], [0.0, 2.62, -3.74], [0.0, 0.64, -3.74], [-3.239, 2.62, -3.74], [-3.239, 0.64, -3.74], [-3.239, 0.008, -1.87], [-3.239, 3.253, -1.87], [0.0, 0.008, -1.87], [0.0, 3.253, -1.87], [-4.858, 2.62, -0.935], [-4.858, 0.64, -0.935], [-1.619, 2.62, -0.935], [-1.619, 0.64, -0.935], [-1.619, 0.008, 0.935], [-1.619, 3.253, 0.935], [-4.858, 0.008, 0.935], [-4.858, 3.253, 0.935], [-3.239, 2.62, 1.87], [-3.239, 0.64, 1.87], [0.0, 2.62, 1.87], [0.0, 0.64, 1.87], [0.0, 0.008, 3.74], [0.0, 3.253, 3.74], [-3.239, 0.008, 3.74], [-3.239, 3.253, 3.74], [-1.631, 2.597, 4.634], [-1.615, 0.621, 4.674], [-4.842, 2.61, 4.667], [-4.87, 0.626, 4.688], [-1.625, 3.232, 6.469], [-1.622, 5.206, 6.552], [-4.913, 5.214, 6.576], [-4.821, 3.234, 6.535], [-6.474, 2.49, 7.214], [-3.273, 0.722, 7.404], [-0.036, 0.547, 7.605], [-3.198, 2.682, 7.64], [-3.133, 4.819, 8.972], [-0.137, 2.899, 9.136], [-0.354, 0.264, 9.658], [-4.8, 4.849, 10.147], [-1.734, 2.963, 10.287], [-5.302, 2.952, 10.613], [-3.609, 1.922, 10.909], [-2.572, 4.448, 11.728], [-4.536, 0.246, 12.147], [-0.484, 1.616, 12.386], [-0.619, 4.317, 12.258], [-3.064, 2.734, 12.753], [-5.544, 2.839, 13.522], [-2.234, 0.166, 13.554], [-6.245, 0.165, 14.734], [-1.337, 2.744, 14.868], [-3.883, 4.097, 14.905], [-3.84, 1.44, 14.91], [-5.447, 2.776, 16.074], [-2.175, 0.159, 16.066], [-4.651, 0.162, 17.295], [-0.59, 4.084, 17.302], [-0.575, 1.456, 17.316], [-3.001, 2.771, 17.316], [-2.204, 0.152, 18.542], [-5.46, 2.769, 18.553], [-1.411, 2.764, 19.792], [-3.832, 1.452, 19.772], [-3.844, 4.061, 19.773], [-6.257, 0.15, 19.787], [-5.474, 2.75, 21.014], [-2.222, 0.148, 20.99]]}}], "notes_on_the_results": {"notes": ["in cell 2 the two interfaces together hold much more O than the semiconductor's formula gives, as the search could add and remove atoms; a real contact with less O to draw on could have another barrier", "at electron barriers under 0.37 eV the Fermi level is inside r²SCAN's own conduction band, whose electrons may hold the barrier up", "a negative interface energy may mean that the two crystals gain by reacting, or may come from where a free chemical potential was put in its range. The barrier is that of the arrangements found, and another search could give a different one", "the search could add or remove atoms at the chemical potentials given, as if from a reservoir, and the interface energy includes what that gained; had the two crystals been their only source, with pure elements left over, the same cells would give 0.79 J/m², or less if those elements reacted in turn"]}, "run_times": ["structure search with the learned potential PET-MAD, 3 runs (96 to 218 atoms): 547 to 1,193 s each on 16 vCPUs (AMD EPYC).", "r²SCAN relaxation in our DFT code, 2 runs (96 to 154 atoms): 112 to 254 s each on 16 vCPUs (AMD EPYC).", "r²SCAN single point in our DFT code (154 atoms): 1,213 s on 16 vCPUs (AMD EPYC).", "r²SCAN single point in our DFT code (96 atoms): 83 s on 16 vCPUs (AMD EPYC)."]}